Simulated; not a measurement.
{"title": "Selective deposition: a molecule's loss from a full layer of butanal on bare TiN(100), by H₂O [water]", "notation": "A star marks what is bound to the surface. Where an atom or a bond is called the face's, it may be the layer's.", "scope": "Only a few sorts of loss were searched, and “the by-product” is whatever leaves the layer. The co-reactant has to react within the layer. Any that splits elsewhere on the metal and diffuses in is left out. No other isomer of what leaves was searched.", "series": [{"series": "Selective deposition: a molecule's loss from a layer of butanal on each surface, by H₂O [water]", "what_changes": "the surface"}, {"series": "Selective deposition: a molecule's loss from a layer of each inhibitor on bare TiN(100), by H₂O [water]", "what_changes": "the inhibitor"}, {"series": "Selective deposition: a molecule's loss from a layer of butanal on bare TiN(100), by each co-reactant", "what_changes": "the co-reactant"}], "method": {"slab": "The slab was cut from the bulk crystal, with 4 atomic layers. The lowest 2 are held at the bulk's places. Its pattern was then repeated in a wider cell. It carries a layer of C₄H₇O from butanal, held by O–Ti bonds (butanal → C₄H₇O* + ½ H₂), with 10 in the cell, or 5.6 per nm². Learned potentials proposed that packing, and it's full by our own criterion. For each sort of loss up to three molecules were tried, from the half that the potential finds better held (or the nearest pairs, for a disulfide), and the easiest is given. A weaker one may go sooner, and the last ones later. For this record DFT relaxed all but the 80 held atoms of the slab's 280 (Ti₈₀C₄₀H₇₀N₈₀O₁₀), in a periodic cell of 13.36 by 13.36 Å at 90° (1.78 nm²) that is 30 Å high.", "dft": "Plane-wave PAW DFT, with a cutoff of 540 eV (around which the plane waves fade out), a 2×2 mesh of k-points shifted from Γ by 0.5 and 0.5 of a step, Gaussian smearing of 0.2 eV and a dipole correction. Each gas is one molecule in a box, at the same cutoff. Structures were converged on r²SCAN+rVV10's own forces, to 0.03 eV/Å unless a doubt says otherwise, by our optimiser, in which a learned potential only chooses the next point. Each energy is then a single point with a search for lower electronic states, magnetic ones included. The values in optB88-vdW, rev-vdW-DF2 and RPBE are such single points on r²SCAN+rVV10's structures, and not those methods' own minima or saddles. RPBE has no dispersion term, so can put a state that dispersion binds, as it does a large adsorbed molecule, far too high.", "search_for_poses": "The bound state is the lowest unreacted one that the searches for reactions met, so only places near the reacting sites were tried.", "search_for_reactions": "The sorts of reaction were chosen by rule, from the molecule's groups and the face's sites. Each was searched with the potential PET-MAD (PET-MAD-S 1.6, learned from r²SCAN without spin), with D3(BJ) added, from many docked starts at a few sites of each kind, by climbing from half-made bonds and by driving them. DFT followed the likeliest paths of the likeliest sorts, going by their tops and by how firmly their products are held. A product is its own path's, and a lower one may lie at another site. A saddle has a negative curvature in DFT, and was followed down on both sides. No barrier was searched for between the gas, the bound state and a path's own start. A lower path, or another reaction altogether, may exist.", "warnings": "The optimiser's points go through the program's interface for dynamics, which can warn of a trajectory's energy whenever the search jumps to an unrelated structure. A real change of electronic state at a given structure shows against its single point, and is then listed as a doubt.", "states": "All of these are r²SCAN+rVV10's, unless a key names another method. An atom's number is its place in the cell, and a bonded neighbour is any atom within about 1.3 times the sum of the covalent radii, which at a saddle can be a mere contact. Energies count from the surface before the step, with any arriving gas far away. An imaginary wavenumber is from DFT's curvature along a direction that the optimiser's model gave, so its size is a lower limit. Where a molecule has no bound empty level, its LUMO is a state of its box. A d band's centre is taken from 10 eV below the Fermi level to 5 eV above. The dipole is the whole cell's, and is positive where its positive end is on top. Lists of vibrations hold the other atoms still, and so can give a smaller imaginary one. Positions are those of the molecule and the atoms that hold it, with the vacuum along +z."}, "known_errors": ["This method's transition states missed our check against measurements: r²SCAN+rVV10 put 18 of 19, mostly of small molecules on silicon and metals, lower against the gas than experiments do, and was off by 0.38 eV on average (76% of their mean size, or 3.7 decades in a rate at 250 °C), and rev-vdW-DF2 by 0.30 eV (59%). A second check judged r²SCAN+rVV10's mean errors by pass marks that we fixed beforehand. Its measurements are mostly of small molecules, and its desorptions mostly of weakly bound ones, near 200 K. The 55 free-energy barriers to desorption from metals were 22% off, mostly too high, which passes, but is no better than guessing one value for all (rev-vdW-DF2 was 30% off, mostly too low, and misses). Without Au and Ag r²SCAN+rVV10's error is 32%, which would miss. The 31 on bare oxides and graphite were 18% off, which passes (rev-vdW-DF2 was 29% off, and misses). The 20 prefactors of desorption were 1.5 decades off, mostly too high, which only just passes, but is no better than guessing one value for all. The 16 free-energy barriers to a first reaction on metals were 26% off, mostly too low, which misses (rev-vdW-DF2 was 26% off, mostly too low, and misses). The 14 free-energy barriers to a layer's decomposition on metals were 51% off, mostly too high, which misses, and is no better than guessing one value for all (rev-vdW-DF2 was 50% off, and misses). The worst was four times too high, in a perfect layer that left its fragments no free site, and 3 more layers gave no value. The 10 chances that a precursor reacts at a collision were 4.2 decades off, too high in 8, which misses, and is no better than guessing one value for all (rev-vdW-DF2 was 4.0 decades off, too high in 8, and misses). About half of those references are our estimates from the dose that saturates a face, whereas the calculation is for its best site. The 12 chances that H₂ or CH₄ reacts at a collision with a metal were 1.6 decades off, too high in 12, which passes (rev-vdW-DF2 was 1.0 decades off, too high in 10, and passes). The 43 full layers' densities were 27% off, which misses. On metals the outcome was right for 42 of 43 molecules that react on heating, and 18 of 27 that leave whole, which misses. Another 5 of its slowest cases hadn't ended. No rate was checked for a precursor of Mo, Ru or Hf, on a native oxide, or for any precursor on a layer.", "Outside the rates, energies are electronic ones, extrapolated to no smearing, with no zero-point, thermal or entropy terms and no spin–orbit coupling. They hold for this slab and coverage, and the slab's size wasn't varied for this case.", "The layer is one small, perfect patch, and its neighbours' rearranging adds noise to every energy. A molecule beside a gap, a step or an earlier loss may go much sooner. One that has made further bonds to the face or to its neighbours, which this layer leaves out, may go much later.", "These are calculated steps on ideal slabs, and no forecast of whether or where a film grows, even where the methods agree. A rule that we built on such steps called 22 of 50 published cases of selective deposition rightly (44%), where always saying “no selectivity” gets 25."], "doubts": ["Some of these results are doubtful; see the notes after them."], "binding": {"value": {"quantity": "adsorption energy, which is negative where it binds. With its sign turned it's the barrier to desorption, if none lies in the way of adsorption", "eV": {"r²SCAN+rVV10": -1.09, "optB88-vdW": -1.09, "rev-vdW-DF2": -1.0, "RPBE": -0.59}, "agreement": "The slab's 3 methods with dispersion agree on the sign, and span 0.09 eV, or 8% of r²SCAN+rVV10's value. RPBE, without dispersion, has the same sign as r²SCAN+rVV10."}, "held_by": "1 bond between its O and the face's Ti and 1 hydrogen bond between its H and the face's O", "shortest_distances_Å": {"its O to the face's Ti": 2.14, "its H to the face's O": 1.61}, "its_most_stretched_bond": "O–H, by 5%", "states": {"the surface alone": {"bonded_neighbours_Å": {"Ti138": "N118 2.06, N144 2.10, N143 2.10, N141 2.12, N152 2.13, C211 2.66", "O177": "C176 1.31, Ti139 1.96"}, "bader_charges_e": {"Ti138": 1.89, "O177": -1.23}, "work_function_eV": 3.61, "d_band_centres_from_the_fermi_level_eV": {"Ti138": 0.64}, "dipole_e_Å": -1.11}, "the free molecule": {"bonded_neighbours_Å": {"O281": "H282 0.96, H283 0.96", "H282": "O281 0.96"}, "bader_charges_e": {"O281": -1.13, "H282": 0.57}, "homo_lumo_gap_eV": {"r²SCAN+rVV10": 7.22}}, "the bound molecule": {"bonded_neighbours_Å": {"Ti138": "N118 2.08, N143 2.10, N144 2.12, N152 2.12, N141 2.13, O281 2.14", "O177": "C176 1.32, Ti139 2.03", "O281": "H283 0.97, H282 1.01, Ti138 2.14", "H282": "O281 1.01"}, "bader_charges_e": {"Ti138": 1.95, "O177": -1.25, "O281": -1.26, "H282": 0.64, "sum over the atoms from the gas": -0.02}, "work_function_eV": 3.62, "dipole_e_Å": -1.12}}, "vibrations": {"method": "r²SCAN+rVV10, harmonic, with imaginary wavenumbers written as negative", "moving_atoms": "H2O2", "zero_point_energy_less_the_reactants_eV": 0.11, "wavenumbers_per_cm": [3562, 2894, 1641, 1033, 839, 717, 552, 422, 414, 339, 247, 209]}, "positions_Å": "N118 5.34 2.66 10.24; Ti138 5.34 2.66 12.32; Ti139 8.02 4.02 12.37; N141 6.03 4.68 12.33; N143 4.67 0.67 12.30; N144 7.34 1.97 12.26; N152 3.33 3.32 12.36; C176 9.03 2.79 14.73; O177 8.05 3.60 14.36; O281 5.68 2.52 14.43; H282 6.60 2.91 14.53; H283 5.13 3.04 15.05"}, "reactions": [{"sort": "the group's replacement by the co-reactant", "equation": "C₄H₇O* + H₂O → butanal + OH*", "reacting_bonds": {"where_the_path's_search_began": "at a Ti atom bonded to one C and five N, for the second molecule that was tried", "bonds_to_form": ["H282–C211"], "bonds_to_break": ["O281–H282"], "pairs_that_the_search_drew_together": ["O281–Ti138"], "bonds_free_to_break_or_stay": ["C211–Ti138", "O213–Ti135"]}, "outcome": "One saddle was found on the path. The product has a lower form, which a learned potential found and DFT relaxed, and the way to it wasn't calculated.", "doubts": ["Some of these results are doubtful; see the notes after them."], "values": [{"quantity": "barrier, from the bound molecule to the highest saddle", "eV": {"r²SCAN+rVV10": 0.73, "optB88-vdW": 0.71, "rev-vdW-DF2": 0.69, "RPBE": 0.3}, "agreement": "The slab's 3 methods with dispersion span 0.04 eV, or 5% of r²SCAN+rVV10's value."}, {"quantity": "energy of the highest saddle, from the reactants apart", "eV": {"r²SCAN+rVV10": -0.37, "optB88-vdW": -0.38, "rev-vdW-DF2": -0.31, "RPBE": -0.29}, "agreement": "The slab's 3 methods with dispersion agree on the sign, and span 0.07 eV, or 19% of r²SCAN+rVV10's value. RPBE, without dispersion, has the same sign as r²SCAN+rVV10."}, {"quantity": "energy of the path's end, from the reactants apart", "eV": {"r²SCAN+rVV10": -1.34, "optB88-vdW": -1.24, "rev-vdW-DF2": -1.19, "RPBE": -0.86}, "agreement": "The slab's 3 methods with dispersion agree on the sign, and span 0.15 eV, or 11% of r²SCAN+rVV10's value. RPBE, without dispersion, has the same sign as r²SCAN+rVV10."}, {"quantity": "reaction energy with the by-product in the gas, from the reactants apart", "eV": {"r²SCAN+rVV10": 0.07, "optB88-vdW": 0.06, "rev-vdW-DF2": -0.07, "RPBE": -1.65}, "agreement": "The slab's 3 methods with dispersion disagree on the sign, and span 0.14 eV, about a value near zero. RPBE, without dispersion, has the opposite sign to r²SCAN+rVV10."}, {"quantity": "the same, with the product in its settled form", "eV": {"r²SCAN+rVV10": -0.09, "optB88-vdW": -0.11, "rev-vdW-DF2": -0.22, "RPBE": -1.57}, "agreement": "The slab's 3 methods with dispersion agree on the sign, and span 0.13 eV, about a value near zero. RPBE, without dispersion, has the same sign as r²SCAN+rVV10."}], "states": [{"state": "the path's start", "is": "a minimum", "energy_eV": -0.93, "lengths_Å": {"H282–C211": 1.99, "O281–H282": 0.99, "O281–Ti138": 2.14, "C211–Ti138": 4.52, "O213–Ti135": 1.91}}, {"state": "the saddle", "is": "a saddle", "energy_eV": -0.37, "lengths_Å": {"H282–C211": 1.26, "O281–H282": 1.38, "O281–Ti138": 1.96, "C211–Ti138": 4.1, "O213–Ti135": 2.08}, "angles_deg": {"O281–H282–C211": 174, "Ti138–C211–H282": 23}, "imaginary_wavenumber_per_cm": 568, "bonded_neighbours_Å": {"Ti135": "O213 2.08, N141 2.11, N147 2.11, N152 2.12, N153 2.12, N115 2.13", "Ti138": "O281 1.96, N143 2.10, N144 2.10, N141 2.14, N152 2.15, N118 2.18", "C211": "H219 1.09, H282 1.26, C212 1.41, C210 1.51", "O213": "C212 1.26, Ti135 2.08", "O281": "H283 0.97, Ti138 1.96", "H282": "C211 1.26"}, "bader_charges_e": {"Ti135": 1.98, "Ti138": 2.02, "C211": -0.16, "O213": -1.27, "O281": -1.2, "H282": 0.38}, "work_function_eV": 3.55, "dipole_e_Å": -1.05}, {"state": "the path's end", "is": "a minimum", "energy_eV": -1.34, "lengths_Å": {"H282–C211": 1.09, "O281–H282": 2.65, "O281–Ti138": 2.14, "C211–Ti138": 4.46, "O213–Ti135": 1.91}, "bonded_neighbours_Å": {"Ti135": "O213 1.91, N141 2.11, N152 2.11, N147 2.12, N153 2.14, N115 2.29", "Ti138": "N118 2.07, N143 2.09, N144 2.10, N141 2.13, N152 2.15, O281 2.14", "C211": "H219 1.09, H282 1.09, C212 1.52, C210 1.53", "O213": "C212 1.38, Ti135 1.91", "O281": "H283 0.97, C212 1.48, Ti138 2.14", "H282": "C211 1.09"}, "bader_charges_e": {"Ti135": 2.04, "Ti138": 1.94, "C211": 0.04, "O213": -1.19, "O281": -1.15, "H282": -0.02}, "work_function_eV": 3.57, "dipole_e_Å": -1.07, "other_bonds_since_the_reactants": "C212–O281 formed"}, {"state": "the surface after the step", "is": "a minimum", "lengths_Å": {"O281–Ti138": 1.82}, "bonded_neighbours_Å": {"Ti135": "N115 1.98, N152 2.10, N147 2.10, N153 2.10, N141 2.10", "Ti138": "O281 1.82, N143 2.11, N141 2.13, N144 2.13, N152 2.14, N118 2.37", "O281": "H283 0.97, Ti138 1.82"}, "bader_charges_e": {"Ti135": 1.86, "Ti138": 2.07, "O281": -1.16}, "work_function_eV": 3.6, "dipole_e_Å": -1.1}, {"state": "the leaving gas", "is": "a molecule of C₄H₈O", "lengths_Å": {"H282–C211": 1.1}, "bonded_neighbours_Å": {"C211": "H219 1.10, H282 1.10, C212 1.50, C210 1.52", "O213": "C212 1.20", "H282": "C211 1.10"}, "bader_charges_e": {"C211": 0.01, "O213": -1.17, "H282": 0.01}, "homo_lumo_gap_eV": {"r²SCAN+rVV10": 4.53}}, {"state": "the settled product", "bonded_neighbours_Å": {"Ti135": "N115 1.98, N153 2.10, N141 2.10, N147 2.10, N152 2.11", "Ti138": "O281 1.82, N143 2.12, N152 2.12, N144 2.14, N141 2.14, N118 2.34", "O281": "H283 0.98, Ti138 1.82"}, "bader_charges_e": {"Ti135": 1.86, "Ti138": 2.06, "O281": -1.17}, "work_function_eV": 3.63, "dipole_e_Å": -1.13}], "vibrations_at_its_top": {"method": "r²SCAN+rVV10, harmonic, with imaginary wavenumbers written as negative", "moving_atoms": "C4H9O2", "zero_point_energy_less_the_reactants_eV": -0.04, "wavenumbers_per_cm": [3610, 3097, 3085, 3079, 3058, 3012, 2993, 2943, 1645, 1495, 1488, 1477, 1404, 1397, 1390, 1370, 1343, 1333, 1258, 1237, 1140, 1094, 1041, 1000, 936, 896, 832, 777, 716, 589, 525, 431, 375, 326, 311, 256, 240, 192, 164, 148, 142, 130, 107, 54, -532]}, "positions_Å": {"the saddle": "N115 4.01 5.35 10.27; N118 5.34 2.66 10.26; Ti135 4.02 5.33 12.39; Ti138 5.35 2.63 12.45; N141 6.03 4.66 12.36; N143 4.67 0.65 12.28; N144 7.34 1.98 12.25; N147 2.03 6.02 12.32; N152 3.32 3.33 12.34; N153 4.69 7.34 12.31; C209 5.87 4.24 18.67; C210 6.32 4.01 17.23; C211 5.18 4.17 16.24; C212 5.16 5.14 15.22; O213 4.17 5.32 14.46; H214 6.70 4.14 19.37; H215 5.10 3.51 18.95; H216 5.44 5.24 18.80; H217 7.14 4.68 16.96; H218 6.73 3.00 17.14; H219 4.19 3.91 16.62; H220 6.12 5.63 14.96; O281 5.34 2.30 14.38; H282 5.33 3.28 15.36; H283 4.84 1.55 14.73", "the surface after the step": "N115 4.01 5.35 10.24; N118 5.34 2.67 10.25; Ti135 4.02 5.33 12.22; Ti138 5.33 2.66 12.61; N141 6.01 4.66 12.36; N143 4.68 0.68 12.30; N144 7.33 1.98 12.25; N147 2.04 6.02 12.31; N152 3.33 3.35 12.34; N153 4.68 7.32 12.33; O281 5.27 2.57 14.43; H283 4.87 1.84 14.93"}, "notes_on_the_results": {"doubts": ["By the path's end, C212–O281 formed too. The energies include that."]}}], "rates": {"about": "Rates are by transition-state theory, from each named method's energies on r²SCAN+rVV10's structures, with a value for each temperature. The spread is the range of the methods' logarithms. rev-vdW-DF2 and optB88-vdW are close kin, so their agreement shows little. Gases are ideal, with their translation, rigid rotation, symmetry number and spin. Calculated vibrations are r²SCAN+rVV10's harmonic ones, of the whole molecule and of the surface's light atoms that it engages. A small imaginary one counts as real, and any under 50 cm⁻¹ is raised to that. Every site is taken to cover 0.2 nm², to match the calculated one, to ignore its neighbours and to trap each molecule that strikes it while it's empty. Desorption follows from that by detailed balance. “At once” marks a constant over kT/h, about 10¹³ s⁻¹, where this theory fails and no spread is given. A reaction's rate is how fast an unreacted site is converted for good, if that were its only reaction. A layer's group that leaves as a molecule counts as lost only once it's in the gas. The rate includes the wait for a molecule, so it can't exceed the collisions, and methods that all reach that limit may still differ on the barrier. Tunnelling, other conformers and a weakly bound molecule's free gliding are left out, so the spread isn't the whole error. These are single steps on an ideal face, and not rates of growth.", "celsius": [150, 250, 350, 450], "gas_pressure_Pa": 10, "log10_collisions_with_a_site_per_second": [4.8, 4.7, 4.7, 4.7], "the_whole_molecule": {"vibrations": "calculated", "entropy_of_adsorption_J_per_mol_K_at_250_C_and_1_bar": -162, "desorption": {"log10_prefactor_per_second_at_250_C": 17.0, "arrhenius_activation_energy_eV_at_250_C": {"r²SCAN+rVV10": 1.0, "rev-vdW-DF2": 0.91, "optB88-vdW": 1.0}, "log10_rate_constant_per_second": {"r²SCAN+rVV10": [5.0, 7.3, 8.9, 10.0], "rev-vdW-DF2": [6.2, 8.3, 9.6, 10.6], "optB88-vdW": [5.0, 7.3, 8.9, 10.0], "spread": [1.2, 1.0, 0.7, 0.6]}}, "log10_share_of_sites_taken_if_it_did_not_react": {"r²SCAN+rVV10": [-0.4, -2.6, -4.2, -5.3], "rev-vdW-DF2": [-1.4, -3.5, -4.9, -6.0], "optB88-vdW": [-0.4, -2.6, -4.2, -5.3], "spread": [1.0, 0.9, 0.7, 0.7]}}, "reactions": [{"equation": "C₄H₇O* + H₂O → butanal + OH*", "vibrations": "calculated", "over_its_transition_state_from_the_bound_molecule": {"log10_prefactor_per_second_at_250_C": 13.8, "arrhenius_activation_energy_eV_at_250_C": {"r²SCAN+rVV10": 0.61, "rev-vdW-DF2": 0.57, "optB88-vdW": 0.59}, "log10_rate_constant_per_second": {"r²SCAN+rVV10": [6.5, 7.9, 8.8, 9.5], "rev-vdW-DF2": [7.0, 8.3, 9.2, 9.8], "optB88-vdW": [6.7, 8.0, 9.0, 9.6], "spread": [0.5, 0.4, 0.4, 0.3]}}, "log10_chance_that_a_colliding_molecule_reacts_before_it_leaves": {"r²SCAN+rVV10": [0.0, -0.1, -0.3, -0.6], "rev-vdW-DF2": [-0.1, -0.3, -0.6, -0.9], "optB88-vdW": [0.0, -0.1, -0.3, -0.5], "spread": [0.1, 0.2, 0.3, 0.4]}, "log10_rate_per_site_per_second": {"r²SCAN+rVV10": [4.7, 4.6, 4.4, 4.1], "rev-vdW-DF2": [4.7, 4.4, 4.1, 3.8], "optB88-vdW": [4.8, 4.7, 4.4, 4.2], "spread": [0.1, 0.3, 0.3, 0.4]}}]}, "notes_on_the_results": {"doubts": ["The layer is crowded, in that its weakest molecule gains 0.4 eV less than a lone one in r²SCAN+rVV10. Any one molecule's loss can relieve that, so a fast loss may only thin the layer.", "At the end of the path of C₄H₇O* + H₂O → butanal + OH*, what should leave has bonded to the rest of the co-reactant. So that state isn't the equation's products, and no energy is given for those on the surface.", "The face has rearranged under the bound molecule, in that 1 of its Ti–C bonds parted. The binding includes that, and no barrier to it was searched for."]}, "run_times": ["r²SCAN+rVV10 relaxation, with the learned potential PET-MAD choosing the steps, 8 runs (270 to 283 atoms): 229 to 828 s each on 32 vCPUs (AMD EPYC, Intel Xeon).", "r²SCAN+rVV10 single point, with a search for lower electronic states, 11 runs (270 to 283 atoms): 699 to 2,223 s each on 32 vCPUs (AMD EPYC, Intel Xeon).", "r²SCAN+rVV10 relaxation of a molecule in the DFT code, with the learned potential PET-MAD choosing the steps, 2 runs (3 to 13 atoms): 14 to 43 s each on 8 vCPUs (AMD EPYC, Intel Xeon).", "r²SCAN+rVV10 single point of a molecule in the DFT code, with a search for lower electronic states, 2 runs (3 to 13 atoms): 15 to 85 s each on 8 vCPUs (AMD EPYC, Intel Xeon).", "search for the step's paths with the learned potential PET-MAD and D3(BJ) (283 atoms): 10,420 s on 32 vCPUs (AMD EPYC).", "r²SCAN+rVV10 search for saddles and their ends in the DFT code, with the learned potential PET-MAD choosing the steps (283 atoms): 3,398 s on 32 vCPUs (AMD EPYC).", "anneals by molecular dynamics, and relaxations with a learned potential, and not DFT (270 atoms): 107 s on one shared H100.", "rev-vdW-DF2 single point, with a search for lower electronic states, 2 runs (270 to 280 atoms): 306 to 626 s each on 32 vCPUs (AMD EPYC, Intel Xeon).", "optB88-vdW single point, with a search for lower electronic states, 2 runs (270 to 280 atoms): 386 to 2,495 s each on 32 vCPUs (AMD EPYC, Intel Xeon).", "RPBE single point, with a search for lower electronic states, 2 runs (270 to 280 atoms): 418 to 462 s each on 32 vCPUs (AMD EPYC, Intel Xeon).", "rev-vdW-DF2 single point of a molecule in the DFT code, with a search for lower electronic states, 2 runs (3 to 13 atoms): 9 to 54 s each on 8 vCPUs (AMD EPYC, Intel Xeon).", "optB88-vdW single point of a molecule in the DFT code, with a search for lower electronic states, 2 runs (3 to 13 atoms): 16 to 49 s each on 8 vCPUs (AMD EPYC, Intel Xeon).", "RPBE single point of a molecule in the DFT code, with a search for lower electronic states, 2 runs (3 to 13 atoms): 6 to 26 s each on 8 vCPUs (AMD EPYC, Intel Xeon).", "rev-vdW-DF2 single points on 4 structures in the DFT code, with a search for lower electronic states (283 atoms): 1,743 s on 32 vCPUs (AMD EPYC).", "optB88-vdW single points on 4 structures in the DFT code, with a search for lower electronic states (283 atoms): 2,934 s on 32 vCPUs (Intel Xeon).", "RPBE single points on 4 structures in the DFT code, with a search for lower electronic states (283 atoms): 1,880 s on 32 vCPUs (AMD EPYC).", "r²SCAN+rVV10 force constants by finite differences in the DFT code, 8 runs (270 to 283 atoms): 568 to 8,510 s each on 32 vCPUs (AMD EPYC, Intel Xeon).", "r²SCAN+rVV10 force constants by finite differences in the DFT code, 2 runs (3 to 13 atoms): 57 to 436 s each on 8 vCPUs (AMD EPYC)."]}